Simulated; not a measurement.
{"formula": "Rb2KPaS4", "space_group": "P2/m", "property": "orbital make-up of the electronic states", "method": {"name": "r²SCAN+rVV10, with Löwdin's projections of the states", "program": "our DFT code", "known_error": "In our tests on 61 crystals, our DFT code and VASP agreed within 0.05 eV on a centre and 1 point on a share nine times in ten, but another choice of orbitals often changes a share by 10 to 60% of itself, and typically moves a centre by 0.1 eV, or by 0.3 for an early metal's d and 0.7 for a metal's p."}, "notes": ["Our DFT code projects the states on free atoms' orbitals, made orthogonal by Löwdin's method, and our own script averages over energy, so counts and shares are approximate.", "A shell's centre is the mean energy of the middle 80% of its filled states, over all its element's atoms, and its marks are the means around their 10% and 90% points. Its count includes its share of the bonds, so a formally empty shell has one too.", "Energies are from the valence-band top, and states are counted down to −12 eV, or −17 for Rb 4p, K 3p, Pa 6d and S 3p. A shell may have gaps between its marks, so its centre is a mean and needn't be a level. Weight in a distant band can pull a mark far out, and the centre too.", "In reality the 5f states of Pa are much changed by spin–orbit coupling and by correlation, which are left out, so their figures are only a rough guide.", "The shares of the highest filled and the lowest empty state are means over any states that are degenerate with them. Those within 0.3 eV can differ, since a flatter band nearby can outweigh that state.", "The rest of the states lies in shells that aren't named, such as most elements' outer s, or in no orbital, as between the atoms. Most metals' empty p shells aren't projected on, so their neighbours' counts and shares take in part of that weight.", "The d shell of Pa is wide enough to take in part of the neighbours' states, so its weight in the filled states can be too high.", "These states are calculated without spin–orbit coupling, which would split Rb 4p.", "The remaining notes are on the crystal's structure and ground state.", "Few compounds of Pa have been made, so a missing competing phase is likelier than usual.", "The gap in r²SCAN+rVV10 is typically 20 to 30% too narrow, by our tests.", "With spin–orbit coupling a gap in r²SCAN+rVV10 is usually too narrow, so it needn't be nearer the real one than the gap without."], "structure": {"cell": {"a": 7.598, "b": 4.209, "c": 7.875, "beta": 107.88}, "sites": [["Rb", "1a", 0, 0, 0], ["Rb", "1e", 0.5, 0.5, 0], ["K", "1f", 0, 0.5, 0.5], ["Pa", "1g", 0.5, 0, 0.5], ["S", "2m", 0.2897, 0, 0.6977], ["S", "2n", 0.3009, 0.5, 0.3068]], "relaxed_in": "r²SCAN+rVV10", "starting_structure": "a calculated one from the Alexandria database"}, "values": {"filled_shells": {"Rb 4p": {"electrons_per_atom": 6.0, "centre_eV": -10.44, "lower_mark_eV": -11.3, "upper_mark_eV": -9.5}, "K 3p": {"electrons_per_atom": 6.0, "centre_eV": -12.38, "lower_mark_eV": -12.5, "upper_mark_eV": -11.7}, "Pa 6d": {"electrons_per_atom": 2.7, "centre_eV": null, "lower_mark_eV": null, "upper_mark_eV": -1.4}, "Pa 5f": {"electrons_per_atom": 1.7, "centre_eV": -0.98, "lower_mark_eV": -2.8, "upper_mark_eV": -0.5}, "S 3p": {"electrons_per_atom": 4.8, "centre_eV": -1.38, "lower_mark_eV": -2.6, "upper_mark_eV": -0.4}}, "shares_within_0.3_eV_of_the_valence_band_top_percent": {"S 3p": 95, "Pa 5f": 2, "the rest": 3}, "shares_within_0.3_eV_of_the_conduction_band_bottom_percent": {"Pa 5f": 95, "S 3p": 2, "Pa 6d": 2, "the rest": 2}, "shares_of_the_highest_filled_state_percent": {"S 3p": 97, "the rest": 2}, "shares_of_the_lowest_empty_state_percent": {"Pa 5f": 96, "S 3p": 2, "the rest": 2}}, "ground_state": {"method": "r²SCAN+rVV10", "program": "our DFT code", "energy_above_hull_meV_per_atom": 28, "magnetic_order": "none"}, "notes_on_the_results": {"notes": ["Part of Pa 6d lies far down, among the s bands, which pull its lower mark down to −11.4 eV, and can pull its centre too, which comes out at −3.73 eV, so neither is given as a value.", "The highest energy at which Rb 4p holds most of the states is −9.18 eV, and the next band begins 6.00 eV above that. The highest energy at which K 3p holds most of the states is −12.23 eV, and the next band begins 0.05 eV above that."]}, "run_times": {"this_property": ["Our DFT code, r²SCAN+rVV10 single point with density of states (8 atoms, 96 k-points, 832-point k-mesh for the density of states): 37 s on 16 vCPUs (Intel Xeon)."]}}